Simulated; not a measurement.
{"formula": "RbUReO6", "space_group": "Imm2", "property": "relaxed structure and formation energy", "method": {"name": "r²SCAN+U (U = 1 eV on uranium)", "program": "dft", "known_error": "On oxides and halides of Ce and uranium in our tests, it missed measured formation enthalpies by 0.04 eV per atom on average."}, "notes": ["A learned potential took the relaxation's first steps, and DFT finished it. No distortion of lower symmetry was looked for, except any that an order of spins or orbitals brings, so the crystal may be unstable against one.", "The values with spin–orbit coupling rest on a further run, with no atom moved and the spins started along c. All the others leave it out.", "The hull is built from a list of measured and predicted phases of these elements, in the same method. Most of those were relaxed by a learned potential and then loosely by DFT, which in a few left the potential's cell as it was.", "The energies of the metals with a U, and of O₂, F₂ and Cl₂, each have a shift that is fitted to measured formation enthalpies.", "A label such as Rb1 counts that element's sites, in the structure's order.", "Our list of phases has no other structure of this formula, so none was compared.", "The moments on uranium are the spins alone, without the orbital moment, which opposes the spin and is usually as large or larger. The real moments on uranium, and their order, may be quite different, or they may vanish.", "Uranium has no stable isotope, so this crystal is radioactive.", "Its gap is called direct or indirect in the zone of the magnetic cell, which is twice as large as the crystal's primitive cell and folds its bands.", "Its band edges weren't searched for again with spin–orbit coupling, so its gap with that may be too wide. Its two gaps alone don't show whether spin–orbit coupling has inverted the bands.", "The formation energy isn't corrected for spin–orbit coupling.", "In our tests on UO₂, CeO₂ and CeF₃, the gap in r²SCAN+U was about 1 to 3 eV too narrow (against the measured gaps in Chen and Kaltsoyannis, J. Phys. Chem. C 126, 11426, 2022; Lukens et al., Chemical Science, 2023; and Itoh et al., Journal of Luminescence, 2009).", "r²SCAN+U can choose the wrong magnetic order, or give one to a crystal that really has none."], "caution": "Some of these results are doubtful; see the notes after them.", "values": {"formation_energy_eV_per_atom": -2.548, "energy_above_hull_meV_per_atom": 117, "band_gap_eV": 0.13, "gap_is_direct": false, "least_direct_gap_eV": 0.16, "density_g_per_cm3": 6.57, "volume_Å3_per_atom": 17.01, "magnetic_order": "antiferromagnetic", "kind_of_order_is_decided_in_this_method": true, "net_moment_μB_per_formula_unit": 0.0, "band_gap_with_spin_orbit_eV": 0.07, "dimensions_of_bonding": 3, "is_polar": true, "nearest_neighbours_Å": {"Re–O": 1.87, "U–O": 2.12, "Rb–O": 3.12}, "neighbours": {"Rb1": "12 O at 3.12 to 3.68 Å [2 more O at 4.17 Å]", "Rb2": "12 O at 3.19 to 3.71 Å [6 more O at 4.02 to 4.03 Å]", "U": "6 O at 2.12 to 2.18 Å [UO₆ octahedron, angles 86 to 95°]", "Re": "6 O at 1.87 to 1.90 Å [ReO₆ octahedron]", "O1": "2 Re at 1.88 Å (157° apart) and 1 Rb at 3.12 Å", "O2": "2 U at 2.12 Å (134° apart) and 3 Rb (1 at 3.66 and 2 at 3.71 Å)", "O3": "2 U at 2.13 Å (133° apart) and 3 Rb (1 at 3.19 and 2 at 3.68 Å)", "O4": "2 Re at 1.87 Å (159° apart) and 1 Rb at 3.61 Å", "O5 and O6": "1 Re at 1.89 to 1.90 Å, 1 U at 2.17 to 2.18 Å and 2 Rb at 3.29 to 3.64 Å"}, "shortest_distances_of_other_pairs_Å": {"Re–Re": 3.67, "U–Re": 3.78, "U–U": 3.9, "Rb–Re": 3.96}, "lowest_mixture_of_other_formulas": [{"formula": "RbReO4", "space_group": "I4_1/a", "share_of_atoms": 0.667, "formation_energy_eV_per_atom": -2.149, "structure_is_from": "the Materials Project"}, {"formula": "UO2", "space_group": "Cmce", "share_of_atoms": 0.333, "formation_energy_eV_per_atom": -3.696, "structure_is_from": "our own calculations"}], "energy_above_that_mixture_meV_per_atom": 117}, "structure": {"cell": {"a": 7.364, "b": 7.801, "c": 10.659}, "sites": [["Rb", "2a", 0, 0, 0], ["Rb", "2b", 0, 0.5, 0.1998], ["U", "4d", 0, 0.25, 0.5791], ["Re", "4c", 0.2506, 0, 0.3288], ["O", "2a", 0, 0, 0.2931], ["O", "2a", 0, 0, 0.6568], ["O", "2b", 0, 0.5, 0.4993], ["O", "2b", 0, 0.5, 0.861], ["O", "8e", 0.215, 0.173, 0.4508], ["O", "8e", 0.2173, 0.3283, 0.7037]], "relaxed_in": "r²SCAN+U (U = 1 eV on uranium)", "before_relaxation": {"source": "a calculated one from the Alexandria database", "space_group": "Imma", "cell": {"a": 7.376, "b": 7.874, "c": 10.73}, "sites": [["Rb", "4e", 0, 0.25, 0.6086], ["U", "4a", 0, 0, 0], ["Re", "4c", 0.25, 0.25, 0.25], ["O", "4e", 0, 0.25, 0.2892], ["O", "4e", 0, 0.25, 0.9231], ["O", "16j", 0.206, 0.074, 0.1238]]}}, "notes_on_the_results": {"notes": ["The crystal's relaxation began in space group Imma with 18 atoms in the primitive cell, and didn't keep that symmetry.", "Through its 6 O, U shares corners with 2 U (U–O–U 133 to 134°) and 4 Re. Through its 6 O, Re shares corners with 4 U and 2 Re (Re–O–Re 157 to 159°). That count leaves out Rb.", "The formation energy is relative to bcc Rb, uranium's fitted energy, hcp Re and O₂'s fitted energy.", "Occupations of the f shells' natural orbitals, out of 1 for each spin, with U = 1 eV on uranium: U, majority 0.99, 0.29, 0.24, 0.19, 0.09, 0.07 × 2 and minority 0.18, 0.16, 0.15, 0.08, 0.07 × 2, 0.00. These 5f orbitals are found without spin–orbit coupling, which would mix them, so the real states are combinations of them.", "The electrons with a U may settle in several states, and this is the lowest that a search found in this cell."]}, "run_times": {"relaxation_and_ground_state": ["The learned potential PET-OMat, first guess at the structure, which DFT may not use (18 atoms): 6 s on 4 vCPUs (AMD EPYC).", "r²SCAN+U single point, 10 runs: from 21 s (18 atoms, 4×4×4 k-mesh, light settings) to 80 s (36 atoms, 8 k-points, spin-polarised, light settings) on 4 vCPUs (Intel Xeon), summing to 9.4 min.", "r²SCAN+U single point, 13 runs (spin-polarised): from 24 s (18 atoms, 4×4×4 k-mesh, light settings) to 4.8 min (36 atoms, 192 k-points) on 16 vCPUs (Intel Xeon), summing to 14 min.", "r²SCAN+U search for the lowest filling of the orbitals, 3 runs (spin-polarised, light settings): from 36 s (36 atoms, 4 k-points) to 3.9 min (18 atoms, 2×2×2 k-mesh) on 4 vCPUs (Intel Xeon), summing to 7.9 min.", "r²SCAN+U relaxation, 6 runs: from 2.3 min (18 atoms, 5×5×5 k-mesh, 9 steps) to 13 min (18 atoms, 5×5×5 k-mesh, spin-polarised, 15 steps) on 16 vCPUs (Intel Xeon), summing to 37 min.", "r²SCAN+U single point with band energies, 3 runs (36 atoms, spin-polarised): from 90 s (24 k-points, bands at 9 k-points) to 9.2 min (192 k-points, bands at 38 k-points) on 16 vCPUs (Intel Xeon), summing to 19 min.", "r²SCAN+U+SOC single point with band energies (36 atoms, 24 k-points, bands at 9 k-points): 7.6 min on 16 vCPUs (Intel Xeon).", "Together these used 22 vCPU-hours."]}}